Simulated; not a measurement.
{"material": "amorphous SiO₂/largely crystalline HfO₂ with an oxide layer of 75% Lu and 25% La", "family": "dipole layers between amorphous silica and largely crystalline hafnia", "design": {"dopant": "La", "codopant": "Lu", "share": 75}, "added_cations_1e14_per_cm2": {"La": 1.81, "Lu": 5.44}, "method": "Learned potentials made this structure. NEP89 quenched the two films, and PET-MAD relaxed them, and then, with every mass set to 25 u, melted the middle of the stack at 5000 K, held it at 3200 K for 4.5 ps, cooled it to 1400 K in 9 ps and then to 100 K, and relaxed it. r²SCAN at 500 eV (PAW, Γ point, dipole correction) then relaxed it for up to 12 steps, towards 0.12 eV/Å. Atoms tagged 0 stayed where the potentials put them, and those tagged 2 moved as one body. The undoped stacks' and crystalline oxides' values were calculated beforehand in the DFT code, with the same PAW files. A threshold shift is the vacuum step of a blank, which is the same stack with a layer of HfO₂, less this stack's.", "check_against_measurements": "This method missed its check: for six elements, differences between mean shifts were 0.32 V off, where 0.25 was allowed and predicting no change gives 0.44. That supports a large change's direction, and not its size. The other quantities are unchecked. No measured shift was compared for Lu.", "limits": "There is no silicon channel, gate metal or fixed charge, and the layer was put at the interface by hand. The potentials have no explicit long-range electrostatics. PET-MAD's energies favour large dipoles more than r²SCAN's do, so it probably exaggerates differences between layers. The slab's free faces can set its gap. The melt's height is fixed by an assumed volume for each oxide, which the added thickness mostly repeats.", "note": "This is one small glass. Its step scatters from glass to glass by 0.6 to 1.2 V, depending on the layer, so only the mean of many is a prediction. A state's shares are as the DFT code divides it among the atoms, and another division would give other shares.", "zero_of_the_shifts": "The blank only adds HfO₂ to HfO₂, which should shift nothing, yet its vacuum step lies 0.26 ± 0.05 V from that of the stack with no layer, for an unknown cause. So the zero of these shifts is unsure by about that much, and those from the blank were mostly more negative than the measured ones.", "threshold_shift_of_all_cells_V": {"mean": -0.294, "standard_error": 0.073, "cells": 128, "mean_from_the_stack_with_no_layer": -0.029}, "r2SCAN": {"vacuum_step_hafnia_less_silica_eV": -0.857, "slab_gap_eV": 3.741, "highest_filled_state_shares": {"O": 0.93, "Si": 0.02, "Hf": 0.0, "Lu": 0.04, "La": 0.0}, "lowest_empty_state_shares": {"O": 0.44, "Si": 0.0, "Hf": 0.56, "Lu": 0.0, "La": 0.0}, "threshold_shift_V": -0.558, "largest_force_left_eV_per_angstrom": 0.116, "dopants": {"La": {"effective_coordination_number": 4.92, "oxygen_bond_angstrom": 2.436, "share_of_its_oxygens_on_Si": 0.3, "share_of_its_oxygens_on_Hf": 0.5}, "Lu": {"effective_coordination_number": 5.06, "oxygen_bond_angstrom": 2.205, "share_of_its_oxygens_on_Si": 0.32, "share_of_its_oxygens_on_Hf": 0.64}}, "Si_O_Si_bridges": 42, "oxygens_on_one_Si": 11, "O_O_bonds": 0}, "structure_from_the_learned_potentials": {"cell_angstrom": [10.5, 10.5, 29.0], "elements": "O O O O O Si Si O Si Si Si O Si Si O O O Si O Si Si O O Si Si Si O O O O O Si O O O O O O O O Si O O O Si O O O O O O O O Si O O O Si Si O Si Si Si O Si O Si O O O O O Hf O O O Hf O Hf O O O O O O O Hf O O O Hf Hf O O O O Hf O O O O O O Hf Hf O Hf O Hf O O Hf O O Hf Hf O O Hf O Hf O Hf O Hf O Hf O O Hf O Hf O O Hf O O O O O O O Hf Hf Lu Lu La O Lu O O O O O O O Lu Lu O O La O O Lu", "tags": "10101100000011110010110100110001001100111010000101011100101101001011011021122222121211221221222121211111111222211122211221121112221212122121121111111111111111111111", "positions_angstrom": [[9.285, 7.324, 10.358], [6.463, 9.793, 5.322], [6.709, 7.992, 12.096], [7.145, 3.904, 5.703], [6.565, 3.348, 13.571], [10.179, 0.775, 9.199], [5.062, 9.721, 6.16], [4.737, 3.018, 6.246], [2.286, 0.317, 6.24], [1.471, 7.931, 7.509], [6.609, 5.971, 8.595], [3.157, 4.156, 7.976], [3.471, 6.245, 11.429], [8.505, 6.032, 10.934], [1.075, 8.159, 9.13], [4.658, 5.324, 11.997], [5.326, 6.929, 8.221], [5.747, 4.28, 6.438], [4.367, 7.498, 10.706], [3.699, 2.698, 7.436], [10.447, 8.506, 10.277], [6.015, 2.584, 10.975], [3.79, 0.089, 5.604], [6.219, 2.153, 12.546], [8.681, 3.822, 6.271], [6.807, 9.943, 8.589], [9.562, 9.87, 9.77], [3.942, 9.37, 12.823], [4.597, 8.189, 6.05], [6.177, 4.528, 7.989], [0.676, 4.201, 8.615], [5.497, 1.527, 9.844], [8.748, 3.639, 7.891], [8.982, 10.395, 5.383], [2.403, 6.742, 12.507], [6.86, 6.251, 10.197], [1.889, 9.407, 6.951], [8.011, 6.479, 7.874], [9.609, 2.192, 9.761], [6.921, 0.899, 9.276], [2.192, 4.299, 9.304], [4.516, 2.015, 8.655], [1.186, 0.798, 9.799], [9.978, 0.842, 7.599], [9.97, 1.032, 5.983], [5.452, 10.163, 7.699], [8.366, 7.775, 5.56], [2.343, 3.042, 10.34], [2.732, 6.909, 7.256], [0.224, 8.788, 11.838], [0.962, 0.732, 5.376], [5.158, 5.846, 17.899], [4.716, 0.367, 10.716], [4.388, 8.706, 14.275], [9.45, 2.54, 5.624], [2.49, 1.681, 7.113], [4.813, 10.041, 15.044], [7.912, 9.303, 5.901], [3.995, 0.349, 12.184], [6.539, 8.852, 9.724], [9.066, 6.73, 6.615], [5.93, 7.789, 10.752], [4.341, 6.862, 6.911], [4.889, 5.607, 6.006], [1.586, 1.79, 11.039], [9.337, 5.275, 5.933], [9.706, 3.694, 9.156], [7.348, 1.024, 12.884], [0.046, 7.358, 6.945], [2.627, 5.599, 10.129], [9.07, 4.711, 10.222], [7.828, 9.237, 7.535], [9.774, 9.536, 22.138], [7.655, 10.304, 15.875], [8.472, 0.756, 18.481], [0.387, 0.786, 21.858], [7.106, 7.785, 23.229], [5.954, 2.535, 23.668], [4.515, 2.534, 22.149], [3.146, 9.527, 23.611], [1.91, 8.027, 18.509], [0.702, 6.036, 23.674], [5.576, 7.61, 14.249], [5.955, 6.039, 23.668], [5.501, 8.34, 17.274], [9.772, 2.604, 19.982], [7.106, 4.286, 23.234], [3.145, 6.03, 23.622], [9.179, 7.982, 17.399], [0.388, 4.284, 21.862], [9.772, 2.536, 22.141], [3.794, 0.624, 19.418], [3.109, 0.784, 21.663], [5.635, 4.284, 21.852], [3.146, 2.526, 23.627], [2.006, 5.11, 18.84], [9.773, 6.036, 22.137], [4.359, 2.454, 20.049], [0.703, 2.533, 23.678], [9.709, 0.358, 14.34], [5.726, 0.701, 18.621], [7.076, 8.875, 19.492], [3.372, 3.403, 17.184], [0.441, 1.92, 14.012], [8.725, 7.858, 19.399], [4.415, 9.323, 20.032], [5.193, 6.503, 16.026], [5.636, 7.782, 21.843], [4.517, 6.032, 22.148], [3.112, 7.772, 21.662], [8.393, 2.539, 23.606], [5.579, 7.573, 19.134], [1.059, 9.115, 15.606], [4.073, 6.297, 20.067], [1.854, 7.781, 23.248], [1.853, 4.281, 23.254], [8.362, 4.286, 21.649], [4.534, 4.965, 14.98], [5.774, 10.427, 16.705], [8.362, 0.79, 21.649], [7.103, 0.786, 23.232], [10.04, 6.188, 20.021], [1.952, 6.719, 19.889], [8.394, 9.536, 23.599], [1.942, 9.62, 17.315], [3.659, 0.082, 17.382], [7.179, 1.331, 19.732], [3.11, 4.273, 21.67], [0.704, 9.533, 23.675], [4.519, 9.532, 22.14], [0.185, 0.241, 17.295], [1.855, 0.782, 23.25], [9.37, 4.715, 17.589], [0.39, 7.786, 21.854], [8.581, 4.522, 19.378], [5.955, 9.536, 23.662], [8.394, 6.039, 23.601], [0.607, 5.871, 15.424], [8.364, 7.783, 21.646], [9.888, 9.474, 20.048], [7.086, 3.223, 19.321], [5.633, 0.786, 21.847], [10.326, 0.763, 19.26], [9.527, 9.52, 16.007], [1.345, 7.432, 14.182], [4.047, 4.312, 18.948], [1.136, 4.08, 16.711], [9.681, 3.009, 14.99], [6.243, 5.571, 13.356], [3.296, 7.844, 15.154], [5.955, 1.861, 15.997], [9.336, 8.04, 14.608], [8.239, 5.849, 12.465], [4.748, 1.537, 13.049], [0.448, 2.301, 12.066], [7.397, 6.256, 19.34], [4.213, 2.918, 15.308], [9.034, 6.259, 16.019], [7.031, 5.898, 15.518], [2.065, 2.474, 14.943], [8.532, 9.264, 12.746], [1.817, 0.393, 19.132], [2.482, 0.88, 12.044], [7.815, 1.837, 14.908]]}, "structure_after_r2SCAN": {"cell_angstrom": [10.5, 10.5, 29.0], "elements": "O O O O O Si Si O Si Si Si O Si Si O O O Si O Si Si O O Si Si Si O O O O O Si O O O O O O O O Si O O O Si O O O O O O O O Si O O O Si Si O Si Si Si O Si O Si O O O O O Hf O O O Hf O Hf O O O O O O O Hf O O O Hf Hf O O O O Hf O O O O O O Hf Hf O Hf O Hf O O Hf O O Hf Hf O O Hf O Hf O Hf O Hf O Hf O O Hf O Hf O O Hf O O O O O O O Hf Hf Lu Lu La O Lu O O O O O O O Lu Lu O O La O O Lu", "tags": "10101100000011110010110100110001001100111010000101011100101101001011011021122222121211221221222121211111111222211122211221121112221212122121121111111111111111111111", "positions_angstrom": [[9.341, 7.35, 10.318], [6.463, 9.793, 5.322], [6.821, 7.962, 12.067], [7.145, 3.904, 5.703], [6.66, 3.51, 13.447], [10.189, 0.807, 9.204], [5.062, 9.721, 6.16], [4.737, 3.018, 6.246], [2.286, 0.317, 6.24], [1.471, 7.931, 7.509], [6.609, 5.971, 8.595], [3.157, 4.156, 7.976], [3.535, 6.308, 11.397], [8.568, 6.07, 10.921], [1.105, 8.185, 9.12], [4.739, 5.415, 11.97], [5.326, 6.929, 8.221], [5.747, 4.28, 6.438], [4.419, 7.569, 10.682], [3.699, 2.698, 7.436], [10.49, 8.534, 10.273], [6.061, 2.674, 10.892], [3.79, 0.089, 5.604], [6.268, 2.288, 12.474], [8.681, 3.822, 6.271], [6.807, 9.943, 8.589], [9.595, 9.895, 9.779], [3.967, 9.514, 12.828], [4.597, 8.189, 6.05], [6.177, 4.528, 7.989], [0.676, 4.201, 8.615], [5.53, 1.572, 9.822], [8.748, 3.639, 7.891], [8.982, 10.395, 5.383], [2.481, 6.839, 12.462], [6.902, 6.274, 10.187], [1.889, 9.407, 6.951], [8.011, 6.479, 7.874], [9.579, 2.201, 9.767], [6.934, 0.913, 9.243], [2.206, 4.34, 9.294], [4.516, 2.015, 8.655], [1.193, 0.869, 9.812], [9.978, 0.842, 7.599], [9.97, 1.032, 5.983], [5.452, 10.163, 7.699], [8.366, 7.775, 5.56], [2.443, 3.078, 10.292], [2.732, 6.909, 7.256], [0.289, 8.827, 11.825], [0.962, 0.732, 5.376], [5.495, 6.133, 17.86], [4.748, 0.439, 10.719], [4.513, 8.914, 14.27], [9.45, 2.54, 5.624], [2.49, 1.681, 7.113], [4.993, 10.269, 14.961], [7.912, 9.303, 5.901], [4.026, 0.49, 12.182], [6.584, 8.872, 9.736], [9.066, 6.73, 6.615], [5.992, 7.792, 10.75], [4.341, 6.862, 6.911], [4.889, 5.607, 6.006], [1.625, 1.892, 11.016], [9.337, 5.275, 5.933], [9.705, 3.699, 9.157], [7.394, 1.153, 12.802], [0.046, 7.358, 6.945], [2.665, 5.643, 10.112], [9.074, 4.739, 10.194], [7.828, 9.237, 7.535], [10.088, 9.976, 22.015], [7.875, 10.568, 15.78], [8.709, 1.205, 18.42], [0.701, 1.226, 21.735], [7.42, 8.226, 23.106], [6.268, 2.976, 23.545], [4.829, 2.974, 22.025], [3.46, 9.967, 23.487], [2.162, 8.5, 18.411], [1.016, 6.476, 23.551], [5.724, 7.851, 14.211], [6.269, 6.479, 23.545], [5.713, 8.628, 17.18], [10.122, 3.076, 19.855], [7.42, 4.726, 23.111], [3.459, 6.471, 23.499], [9.44, 8.318, 17.289], [0.702, 4.724, 21.738], [10.085, 2.976, 22.018], [4.051, 1.044, 19.276], [3.423, 1.224, 21.54], [5.949, 4.724, 21.729], [3.46, 2.966, 23.504], [2.286, 5.601, 18.68], [10.087, 6.476, 22.014], [4.714, 2.845, 19.941], [1.016, 2.973, 23.555], [9.857, 0.63, 14.193], [5.975, 1.075, 18.462], [7.355, 9.276, 19.334], [3.596, 3.671, 17.193], [0.611, 2.193, 13.954], [9.017, 8.276, 19.283], [4.693, 9.772, 19.92], [5.41, 6.749, 15.989], [5.95, 8.222, 21.72], [4.831, 6.472, 22.024], [3.426, 8.212, 21.539], [8.707, 2.98, 23.483], [5.882, 7.925, 19.038], [1.292, 9.512, 15.466], [4.35, 6.734, 19.956], [2.168, 8.221, 23.124], [2.167, 4.721, 23.131], [8.676, 4.726, 21.526], [4.75, 5.189, 14.968], [5.994, 10.696, 16.596], [8.676, 1.23, 21.526], [7.417, 1.227, 23.108], [10.369, 6.634, 19.905], [2.205, 7.178, 19.772], [8.707, 9.977, 23.476], [2.168, 10.058, 17.179], [3.909, 0.46, 17.242], [7.36, 1.73, 19.633], [3.424, 4.714, 21.547], [1.017, 9.974, 23.552], [4.833, 9.972, 22.017], [0.364, 0.592, 17.183], [2.169, 1.222, 23.126], [9.637, 5.073, 17.494], [0.704, 8.227, 21.73], [8.869, 4.906, 19.288], [6.269, 9.976, 23.538], [8.708, 6.48, 23.478], [0.785, 6.191, 15.313], [8.678, 8.224, 21.523], [10.179, 9.893, 19.928], [7.385, 3.62, 19.232], [5.947, 1.226, 21.723], [10.564, 1.197, 19.145], [9.767, 9.843, 15.897], [1.461, 7.756, 14.051], [4.278, 4.708, 18.897], [1.373, 4.446, 16.636], [9.834, 3.28, 14.881], [6.353, 5.75, 13.329], [3.438, 8.048, 15.142], [6.156, 2.108, 15.872], [9.554, 8.326, 14.518], [8.371, 5.874, 12.455], [4.796, 1.701, 12.993], [0.53, 2.545, 12.003], [7.71, 6.662, 19.266], [4.375, 3.148, 15.3], [9.236, 6.573, 15.934], [7.237, 6.175, 15.422], [2.217, 2.75, 14.929], [8.577, 9.422, 12.721], [2.068, 0.897, 18.94], [2.502, 1.006, 12.059], [7.989, 2.092, 14.765]]}, "run_times": ["melt and quench of 2 cells with the learned potential PET-MAD, 64 runs (164 atoms): 2,063 to 4,478 s each on 4 vCPUs (AMD EPYC, Intel Xeon).", "r²SCAN relaxation, 128 runs (164 atoms): 134 to 1,118 s each on 16 vCPUs (AMD EPYC, Intel Xeon).", "HSE06 single point, 4 runs (164 atoms): 460 to 933 s each on 16 vCPUs (AMD EPYC, Intel Xeon)."]}